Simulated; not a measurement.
{"formula": "C14H8N2O9Ru3", "space_group": "P-1", "property": "orbital make-up of the electronic states", "method": {"name": "r²SCAN+rVV10, with Löwdin's projections of the states", "program": "our DFT code", "known_error": "In our tests on 61 crystals, our DFT code and VASP agreed within 0.05 eV on a centre and 1 point on a share nine times in ten, but another choice of orbitals often changes a share by 10 to 60% of itself, and typically moves a centre by 0.1 eV, or by 0.3 for an early metal's d and 0.7 for a metal's p."}, "notes": ["Our DFT code projects the states on free atoms' orbitals, made orthogonal by Löwdin's method, and our own script averages over energy, so counts and shares are approximate.", "A shell's centre is the mean energy of the middle 80% of its filled states, over all its element's atoms, and its marks are the means around their 10% and 90% points. Its count includes its share of the bonds, so a formally empty shell has one too.", "What a shell has below the lowest energy that is counted, as in the 2s bands of N, O and F, is left out, so its count can be short.", "Energies are from the valence-band top, and states are counted down to −12 eV. A shell may have gaps between its marks, so its centre is a mean and needn't be a level. Weight in a distant band can pull a mark far out, and the centre too.", "The shares of the highest filled and the lowest empty state are means over any states that are degenerate with them. Those within 0.3 eV can differ, since a flatter band nearby can outweigh that state.", "The rest of the states lies in shells that aren't named, such as most elements' outer s, or in no orbital, as between the atoms. Most metals' empty p shells aren't projected on, so their neighbours' counts and shares take in part of that weight.", "The remaining notes are on the crystal's structure and ground state.", "In a crystal of molecules, the gap in r²SCAN+rVV10 was typically 35 to 45% narrower than by G₀W₀ in our tests."], "structure": {"cell": {"a": 8.757, "b": 8.719, "c": 12.679, "alpha": 89.17, "beta": 93.99, "gamma": 111.51}, "sites": [["N", "2i", 0.0294, 0.3563, 0.3925], ["N", "2i", 0.1003, 0.6441, 0.7739], ["H", "2i", 0.0367, 0.6097, 0.2186], ["H", "2i", 0.0538, 0.2092, 0.5217], ["H", "2i", 0.0506, 0.4921, 0.1101], ["H", "2i", 0.0895, 0.6921, 0.4667], ["H", "2i", 0.1251, 0.4243, 0.5463], ["H", "2i", 0.2834, 0.402, 0.3977], ["H", "2i", 0.3134, 0.5191, 0.2147], ["H", "2i", 0.3478, 0.8278, 0.9046], ["Ru", "2i", 0.1982, 0.8956, 0.8357], ["Ru", "2i", 0.3419, 0.8669, 0.6514], ["Ru", "2i", 0.3475, 0.6644, 0.8205], ["C", "2i", 0.0291, 0.3209, 0.5052], ["C", "2i", 0.0483, 0.4934, 0.196], ["C", "2i", 0.0651, 0.9945, 0.7591], ["C", "2i", 0.0873, 0.8542, 0.9651], ["C", "2i", 0.1096, 0.6943, 0.6708], ["C", "2i", 0.1838, 0.4157, 0.348], ["C", "2i", 0.1976, 0.4775, 0.2512], ["C", "2i", 0.2687, 0.9949, 0.5533], ["C", "2i", 0.3095, 0.5306, 0.9443], ["C", "2i", 0.3561, 0.1054, 0.8675], ["C", "2i", 0.3608, 0.4976, 0.7318], ["C", "2i", 0.412, 0.7467, 0.5563], ["C", "2i", 0.4222, 0.2301, 0.1576], ["C", "2i", 0.4466, 0.9635, 0.312], ["O", "2i", 0.0236, 0.8331, 0.0427], ["O", "2i", 0.0067, 0.9371, 0.2872], ["O", "2i", 0.2232, 0.0681, 0.4907], ["O", "2i", 0.2841, 0.1573, 0.1416], ["O", "2i", 0.2992, 0.4499, 0.0176], ["O", "2i", 0.3225, 0.8613, 0.2888], ["O", "2i", 0.3679, 0.3934, 0.6805], ["O", "2i", 0.4557, 0.232, 0.8884], ["O", "2i", 0.4496, 0.6664, 0.5]], "relaxed_in": "r²SCAN+rVV10", "starting_structure": "a measured one from the Crystallography Open Database"}, "values": {"filled_shells": {"N 2p": {"electrons_per_atom": 3.3, "centre_eV": -5.38, "lower_mark_eV": -9.4, "upper_mark_eV": -1.1}, "H 1s": {"electrons_per_atom": 0.7, "centre_eV": -5.46, "lower_mark_eV": -8.7, "upper_mark_eV": -2.9}, "Ru 4d": {"electrons_per_atom": 7.0, "centre_eV": -2.91, "lower_mark_eV": -7.3, "upper_mark_eV": -0.8}, "C 2p": {"electrons_per_atom": 2.4, "centre_eV": -5.88, "lower_mark_eV": -8.2, "upper_mark_eV": -2.1}, "O 2p": {"electrons_per_atom": 4.4, "centre_eV": -6.52, "lower_mark_eV": -9.2, "upper_mark_eV": -3.6}}, "shares_within_0.3_eV_of_the_valence_band_top_percent": {"Ru 4d": 35, "C 2p": 23, "O 2p": 11, "N 2p": 6, "H 1s": 1, "the rest": 23}, "shares_within_0.3_eV_of_the_conduction_band_bottom_percent": {"C 2p": 33, "Ru 4d": 32, "O 2p": 11, "N 2p": 4, "H 1s": 1, "the rest": 19}, "shares_of_the_highest_filled_state_percent": {"Ru 4d": 38, "C 2p": 24, "O 2p": 9, "N 2p": 8, "H 1s": 2, "the rest": 19}, "shares_of_the_lowest_empty_state_percent": {"C 2p": 34, "Ru 4d": 31, "O 2p": 11, "N 2p": 3, "H 1s": 1, "the rest": 20}}, "ground_state": {"method": "r²SCAN+rVV10", "program": "our DFT code", "energy_above_hull_meV_per_atom": 264, "magnetic_order": "none"}, "run_times": {"this_property": ["Our DFT code, r²SCAN+rVV10 single point with density of states (72 atoms, 3×3×3 k-mesh, 245-point k-mesh for the density of states): 7.6 min on 16 vCPUs (Intel Xeon)."]}}